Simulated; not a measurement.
{"formula": "Cs4Mg3H10", "space_group": "Cmce", "property": "point defect", "of": {"defect": "interstitial Li"}, "method": {"name": "HSE06 supercell at one k-point, with the atoms held where r²SCAN left them after a search in PBEsol, and corrected for its size", "program": "VASP 6.6.1, with our DFT code for the band gap and the permittivities, and pydefect 0.10.1 for the correction"}, "notes": ["Charges from +1 to −1 were calculated, in a supercell of 102 atoms whose images lie 11.9 Å apart. There, at one mean-value k-point, away from Γ, VASP relaxed eight defect structures with PBEsol, and then, with r²SCAN, the best at each charge that the defect held. A relaxation stops, often at its first step in the second functional, once it is predicted to gain under 4 meV more in the first or 8 meV in the second, and that gain is counted. One that runs out of steps may have up to 50 meV left. The size correction (after Kumagai and Oba) uses a static permittivity of 7.1 to 9.8 by axis.", "Only its likeliest places were calculated, so a lower one may have been missed. Only the nearest neighbours are listed, so longer bonds may be left out.", "The remaining notes are on the crystal's structure and ground state.", "The measured crystal that matches it was made under high pressure, and may be only metastable at normal pressure.", "The gap in r²SCAN is typically 20 to 30% too narrow, by our tests."], "caution": "Some of these results are doubtful; see the notes after them.", "structure": {"cell": {"a": 6.236, "b": 14.729, "c": 13.708}, "sites": [["Cs", "8f", 0, 0.0464, 0.3609], ["Cs", "8f", 0, 0.2459, 0.1056], ["Mg", "4a", 0, 0, 0], ["Mg", "8f", 0, 0.1168, 0.8441], ["H", "8e", 0.25, 0.3918, 0.25], ["H", "8f", 0, 0.0235, 0.1416], ["H", "8f", 0, 0.2553, 0.3535], ["H", "16g", 0.2056, 0.0945, 0.9603]], "relaxed_in": "r²SCAN", "starting_structure": "a measured one, of the deuterated compound, from the Crystallography Open Database"}, "values": {"host_band_gap_eV": 4.27, "stable_charges": [1, 0], "further_charges_may_be_stable": true, "transition_levels": [{"charges": "+1/0", "above_valence_band_eV": null, "below_conduction_band_eV": null}]}, "ground_state": {"method": "r²SCAN", "program": "our DFT code", "energy_above_hull_meV_per_atom": 0, "magnetic_order": "none"}, "notes_on_the_results": {"notes": ["VASP then ran HSE06 on three of the defect's structures and on the perfect cell, with the atoms held. Those are the states that were stable in r²SCAN or might become so, and the hybrid hasn't tested any other charge. The valence-band top is the perfect cell's highest level, moved by r²SCAN's step from its k-point to the true top, and the gap of 4.3 eV is HSE06's by our DFT code.", "As the Fermi level rises through the gap, the defect's charge goes from +1 to 0. (+1/0) isn't settled: at a charge of 0, the study in r²SCAN, with self-interaction taken out, traps its electron, and the hybrid binds it less than that study does, and by under 0.6 eV if at all, on a structure from that study. It isn't known whether the defect can turn negative.", "Counting from the valence-band top, the study from r²SCAN's energies, in the same gap, has (+1/0) at 3.33 eV. That study's energy at a charge of 0 isn't plain r²SCAN's, whose self-interaction tends to spread a carrier. The trapped electron's energy is taken from its orbital, as calculated in the same structure without that carrier. Not all of that study's levels are settled.", "At a charge of +1, it has 3 H at 1.75 to 1.80 Å.", "With self-interaction taken out, the study in r²SCAN traps an electron 0.94 eV from the conduction-band bottom, at a charge of 0. Methods can differ by half an eV or more on such a carrier, even on one structure.", "These further numbers aren't settled. A state at a charge of 0 isn't counted, since a carrier is bound less than in r²SCAN with its self-interaction taken out. If it is counted, then by HSE06's own states, at +1 and 0, (+1/0) lies 0.52 eV below the conduction-band bottom.", "No starting structure put a second electron into the first one's distortion, so a state with two may lie lower than any here, which would deepen its level or add one.", "HSE06 often makes so wide a gap too narrow, by a few tenths of an eV or, in the widest, by over 2 eV, so levels may lie further from one edge or both than is given, and one just inside the true gap may be missed."], "on_the_method": {"known_error": "This sort of defect wasn't checked systematically, but donors' levels deeper than 0.1 eV were 0.3 eV from measured ones on average, and anion vacancies' 0.5 eV."}}, "run_times": {"this_property": ["Our DFT code, r²SCAN single point (34 atoms, 16 k-points): 19 s on 4 vCPUs (Intel Xeon).", "Our DFT code, HSE06 single point with band energies (34 atoms, 12 k-points, bands at 2 k-points): 2.5 min on 16 vCPUs (AMD EPYC).", "Our DFT code, r²SCAN single point with band energies (34 atoms, 40 k-points, bands at 4 k-points): 7 s on 16 vCPUs (AMD EPYC).", "Our DFT code, r²SCAN DFPT Γ-point phonons, permittivity and Born charges with their ground state (34 atoms, 16 k-points, further k-points of its own for the field's response): 74 s on 16 vCPUs (AMD EPYC).", "pydefect, finite-size charge corrections, 14 runs: 2 to 5 s each on 4 vCPUs, summing to 36 s.", "Its runs, timed or not, include those on the perfect crystal, and the semilocal search for the defect's structures."]}}